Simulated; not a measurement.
{"formula": "KWF6", "space_group": "P-1", "property": "magnetic ordering temperature, exchange couplings and magnons", "method": {"name": "r²SCAN+U (U = 3 eV on W) fit to collinear orders' energies, with a classical Monte Carlo", "program": "The DFT code and UppASD 6.0.2", "known_error": "On oxides and fluorides with a U it was mostly too low, and came within a quarter of the measured ordering temperature for 7 of 9 in our first test but only 1 of 11 in a second, where it gave 0.1 to 2 times the measured one, and it was far too high for a ferromagnetic iodide."}, "notes": ["These values belong to the calculated collinear order, which may well not be the real one, and another order would have others.", "The couplings are from the energies of collinear orders, with the relaxed crystal held. 20 runs were made, in cells of up to 32 atoms. The k-meshes have 18 to 40 points.", "The model leaves out anisotropy, which can hold a collinear order against a small gain.", "The Curie–Weiss temperature is much rougher than an ordering temperature, and can have the wrong sign where couplings compete.", "A coupling's neighbours are the number of such pairs that an atom of its first site has, on average.", "With the same couplings, quantum spins S would have mean-field and Curie–Weiss temperatures (S + 1)/S times as large as these classical ones.", "With a U the couplings and magnons may still be too strong. Classical spins order too low, which can hide that in the temperature.", "The values leave out spin–orbit coupling.", "The remaining notes are on the crystal's structure and ground state.", "The gap in r²SCAN+U may be too narrow, but a U on Mo or W can also open a gap in a crystal that is really a metal.", "The magnetic orders were compared without spin–orbit coupling, which is strong on W, and can change which is lowest.", "r²SCAN+U can choose the wrong magnetic order, or give one to a crystal that really has none.", "A U can give moments to a compound with one d electron that really has none, as it does the metal SrVO₃, and VO₂, whose ions really pair.", "With a U, an order of the d orbitals can distort a crystal far more than it really does."], "caution": "Some of these results are doubtful; see the notes after them.", "structure": {"cell": {"a": 4.81, "b": 5.018, "c": 5.05, "alpha": 96.47, "beta": 96.42, "gamma": 97.7}, "sites": [["K", "1a", 0, 0, 0], ["W", "1h", 0.5, 0.5, 0.5], ["F", "2i", 0.1818, 0.5832, 0.2843], ["F", "2i", 0.2905, 0.1803, 0.5839], ["F", "2i", 0.4384, 0.7204, 0.8169]], "relaxed_in": "r²SCAN+U (U = 3 eV on W)", "starting_structure": "a guess, made by putting other elements into another crystal's structure, and relaxing or resizing it with learned potentials"}, "values": {"curie_temperature_K": null, "mean_field_temperature_K": null, "curie_weiss_temperature_K": -0.52, "model_keeps_the_order": false, "magnon_bandwidth_meV": null, "mean_spins_with_what_they_induce_μB": {"W": 1.0}, "chief_couplings": [{"pair": "W–W", "distance_Å": 4.81, "neighbours": 2, "J_meV": -0.03}, {"pair": "W–W", "distance_Å": 5.02, "neighbours": 2, "J_meV": 0.01}, {"pair": "W–W", "distance_Å": 5.05, "neighbours": 2, "J_meV": -0.05}, {"pair": "W–W", "distance_Å": 6.57, "neighbours": 2, "J_meV": 0.0}, {"pair": "W–W", "distance_Å": 6.71, "neighbours": 2, "J_meV": 0.0}]}, "ground_state": {"method": "r²SCAN+U", "program": "dft", "energy_above_hull_meV_per_atom": 0, "magnetic_order": "ferromagnetic", "kind_of_order_is_decided_in_this_method": false}, "notes_on_the_results": {"notes": ["They are fitted to E = −Σ J e·e over pairs of unit vectors, so a positive J favours parallel spins. There are 7 couplings, out to 7.4 Å, which take in those of longer bonds. Of the couplings, 2 are too small to tell from none, and taken as none. The fit misses the energies by 0.00 meV per spin, where those energies span 0.20 meV per spin. One of the orders lies 0.17 meV per spin below the calculated order.", "All of one atom's couplings add up to: W −0.14 meV.", "Cooled in UppASD, the model ends in another collinear order, 0.17 meV per spin below this order. In that state the W–W pairs at 4.81 Å that are parallel in this order have a mean cosine of −1.00, and the W–W pairs at 5.05 Å that are parallel in this order have a mean cosine of −1.00.", "In a classical Monte Carlo (UppASD) the cooled state orders at 0.48 K, against 0.76 K in mean field. Since that state isn't the collinear order that was calculated, neither of its temperatures is given as a value.", "The remaining notes are on the crystal's structure and ground state.", "The crystal's relaxation began in space group R-3 with 8 atoms in the primitive cell, and didn't keep that symmetry.", "The magnetic order is undecided, since the lowest states are too close to rank with confidence.", "The gap depends on the order: in r²SCAN+U and on the same k-points, another state, with opposed spins and no net moment, has a gap that is 0.10 eV wider."]}, "run_times": {"this_property": ["r²SCAN+U single point, 18 runs (spin-polarised): from 7 s (16 atoms, 40 k-points) to 27 s (32 atoms, 24 k-points) on 16 vCPUs (Intel Xeon), summing to 4.0 min.", "r²SCAN+U single point, 2 runs (16 atoms, 36 k-points, spin-polarised): 27 to 29 s each on 4 vCPUs (Intel Xeon).", "UppASD, classical Heisenberg Monte Carlo temperature scan with the model's ground state (1 spin and 5 couplings per cell, supercells of some thousands of spins): 26 s on 16 vCPUs (AMD EPYC).", "Together these used 74 vCPU-minutes."]}}